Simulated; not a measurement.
{"title": "Diffusion of Ag through NiAl, by Ni vacancies", "series": ["Ag in intermetallic compounds, on a host atom's site", "Guests in NiAl, on the Ni site"], "method": "Plane-wave PAW DFT in our DFT code, in a neutral periodic cell of the ideal crystal, of fixed size, at 0 K, with no zero-point energy or spin–orbit coupling. The learned potential PET-OMat-S 1.0 proposed starting structures, and gives none of the values. r²SCAN relaxed them with quicker settings: a 2×2×2 k-mesh, a smearing of 0.2 eV, coarser grids, larger cores for a host's late metals, and plane waves that fade out around 390 eV. r²SCAN's energies are single points at those structures, on a 6×6×6 mesh (interpolated from a coarser one) with that cutoff at 510 eV and a search for lower electronic and magnetic states, and are extrapolated from a smearing of 0.1 eV to none. PBEsol, RPBE and optB86b-vdW gave single points on the coarse mesh, with spin only where r²SCAN has moments and with those structures stretched to each one's own lattice, and take r²SCAN's correction for the mesh.", "search": "The potential found 7 forms and tried 31 paths between them. r²SCAN then made 7 relaxations, screened the saddles that could matter by single points, and made 3 climbing-image elastic bands, from bent starts. No saddle's vibrations were calculated. The search allows one vacancy, within 5.2 Å of the guest, and at most one host atom on a wrong site, so it leaves out clusters of vacancies. This is diffusion through the perfect lattice, while in a real film grain boundaries are often much faster.", "definitions": "The migration barrier is the highest saddle of the lowest path found on which the guest can travel without end, over the defect's lowest form. The pair has to travel as a whole, so the vacancy must also get round the guest, or leave it and come back. A binding energy is positive where the two attract. The activation energies are the highest saddle over the lone guest on its site, with and without the cost of making the vacancy, and hold at low temperature while few guests are paired. But where a vacancy costs less than the binding energy, most guests on these sites are paired in equilibrium, so the one with equilibrium vacancies counts from the pair, and equals the migration barrier. Clusters aren't allowed for. A guest that prefers another sort of site has to pay that difference too. A removed host atom goes to a reservoir at either of two limits. Each is where the host meets that pure element (face-centred cubic Ni; face-centred cubic Al) or, if that comes first, where the other element's vacancies cost nothing. Each method has its own limits, which are named as in r²SCAN. These are outer bounds, which ignore antisites, the host's other compounds and any that the guest would form. A relaxation volume is by how much the defect would swell a free crystal, and directions are on the conventional cell's three axes.", "known_errors": "Against measurements, the main method's activation energies with equilibrium vacancies, taken at a pure element's chemical potential or midway between the two and not at these records' narrower limits, were 51% off on average (2.25 eV, and at worst 101% too high, for Mo in MoSi₂) for 10 cases in TiC, ZrC, NbC, NiAl, MoSi₂, TiSi₂, CoSi₂ and TiN, and 9 were too high. That misses our mark for the values. The other functionals erred alike. The cell's size and the search's limits explain a part. The rest, which wasn't tested, is probably that real samples are off stoichiometry, and diffuse by clusters of defects or along boundaries. So diffusion in a real film may be many decades faster. The barrier wasn't checked apart from the other terms. In tests, a final mesh 1.6 times as dense moved 9 barriers by 0.01 eV on average (0.4% of their size, and 0.03 eV at most), and 21 vacancies' formation energies by 0.03 eV on average (1.4% of their size, and 0.13 eV at most). Cells of twice the size moved 14 barriers by 0.09 eV on average (3.0% of their size, and 0.39 eV at most), and 12 vacancies' formation energies by 0.07 eV on average (2.3% of their size, and 0.29 eV at most). VASP in our DFT code's place moved 7 barriers by 0.01 eV on average (0.3% of their size, and 0.02 eV at most), and 4 vacancies' formation energies by 0.01 eV on average (0.3% of their size, and 0.02 eV at most). The search can miss a lower path or form. Of 53 routes that a test searched again, twice as hard and with other potentials, 4 ended with a saddle or a resting form over 0.1 eV lower, and 2 with one that much higher, by up to 23% of the barrier. Binding energies are less sure in proportion. The denser mesh moved 7 of them by 0.03 eV on average (9% of their size, and 0.06 eV at most), and the larger cells moved 10 by 0.04 eV (10%, and 0.14 eV at most).", "doubts": ["Some of these results are doubtful; see the notes after them."], "host": {"name": "NiAl", "structure": "CsCl type", "space_group": "Pm-3m (221)", "r²SCAN lattice constants, Å": [2.864, 2.864, 2.864], "r²SCAN bulk modulus, GPa": 176, "supercell": "108 sites, at least 12.15 Å from their images", "formation energy, eV per atom": {"r²SCAN": -0.67, "PBEsol": -0.67, "RPBE": -0.64, "optB86b-vdW": -0.66}, "r²SCAN mean Bader charges, e": {"Ni": -1.94, "Al": 1.94}, "r²SCAN chemical potentials, in eV from the pure elements'": {"Ni-rich": {"Ni": 0.0, "Al": -1.34}, "Al-rich (where Ni vacancies cost nothing)": {"Ni": -1.06, "Al": -0.29}}}, "values": {"migration barrier, eV": {"r²SCAN": 2.78, "PBEsol": 2.64, "RPBE": 2.4, "optB86b-vdW": 2.48}, "vacancy's formation energy, eV": {"against pure Ni": {"r²SCAN": 1.06, "PBEsol": 1.12, "RPBE": 1.04, "optB86b-vdW": 1.06}, "Ni-rich": {"r²SCAN": 1.06, "PBEsol": 1.12, "RPBE": 1.04, "optB86b-vdW": 1.06}, "Al-rich (where Ni vacancies cost nothing)": {"r²SCAN": 0.0, "PBEsol": 0.0, "RPBE": 0.0, "optB86b-vdW": 0.0}}, "activation energy with equilibrium vacancies, eV": {"Ni-rich": {"r²SCAN": 3.76, "PBEsol": 3.68, "RPBE": 3.36, "optB86b-vdW": 3.47}, "Al-rich (where Ni vacancies cost nothing)": {"r²SCAN": 2.78, "PBEsol": 2.64, "RPBE": 2.4, "optB86b-vdW": 2.48}}, "binding energy of the lowest pair, eV": {"r²SCAN": 0.07, "PBEsol": 0.07, "RPBE": 0.07, "optB86b-vdW": 0.07}, "activation energy at a fixed concentration of vacancies, eV": {"r²SCAN": 2.71, "PBEsol": 2.57, "RPBE": 2.32, "optB86b-vdW": 2.41}, "r²SCAN binding energy of a pair 4.96 Å apart, eV": 0.07, "the path's highest hop that moves the guest": {"in which": "the guest moves 2.88 Å", "its top over the lowest pair, eV": {"r²SCAN": 2.1, "PBEsol": 2.04, "RPBE": 1.77, "optB86b-vdW": 1.89}}, "directions": "That barrier is for travel in all three dimensions.", "agreement": "r²SCAN, PBEsol, RPBE and optB86b-vdW put the migration barrier from 2.40 to 2.78 eV, a spread of 14% of r²SCAN's value."}, "rates": {"about": "Each is log₁₀ of a rate in s⁻¹, as ν exp(−E/kT) with that functional's energy. ν is 5.1 THz, the frequency in a sine-shaped well of the limiting hop's r²SCAN height, length and mass. That leaves out the entropy and the number of equivalent hops, which can add two or more decades, and an error of 0.1 eV is 0.75 decades at 400 °C.", "one pair's passages over the highest saddle": {"100 °C": {"r²SCAN": -24.9, "PBEsol": -22.9, "RPBE": -19.6, "optB86b-vdW": -20.8}, "400 °C": {"r²SCAN": -8.1, "PBEsol": -7.1, "RPBE": -5.2, "optB86b-vdW": -5.9}, "800 °C": {"r²SCAN": -0.4, "PBEsol": 0.3, "RPBE": 1.5, "optB86b-vdW": 1.0}}}, "the lowest form, in r²SCAN": {"form": "The guest is on a site of Ni, 0.04 Å from its centre. Empty site: Ni (4.9 Å from the guest).", "guest's nearest atoms' distances, Å": {"Al": [2.57, 2.57, 2.57, 2.6, 2.6, 2.6, 2.61, 2.64], "Ni": [2.85, 2.85, 2.85, 2.9, 2.9, 2.9]}, "guest's Bader charge, e": -1.63, "guest's Bader volume, Å³": 20.4, "guest's moment, μB": 0.0, "relaxation volume, Å³": 5.1, "atoms around the guest (x y z from it, Å)": "Al 1.52 1.46 1.46; Al -1.46 -1.52 1.46; Al -1.46 1.46 -1.52; Al 1.51 -1.51 1.47; Al -1.47 -1.51 -1.51; Al 1.51 1.47 -1.51; Al 1.51 -1.51 -1.51; Al -1.53 1.53 1.53; Ni 0.00 0.00 2.85; Ni -2.85 0.00 -0.01; Ni 0.00 2.85 -0.01; Ni 0.02 -0.02 -2.90; Ni 2.90 -0.02 -0.02; Ni 0.02 -2.90 -0.02"}, "the highest saddle, in r²SCAN": {"on a hop in which": "an atom of Ni moves 2.95 Å", "that atom's nearest atoms' distances, Å": {"Al": [2.2, 2.22, 2.3, 2.32]}, "guest's nearest atoms' distances, Å": {"Al": [2.56, 2.56, 2.58, 2.59, 2.6, 2.61, 2.63, 2.64], "Ni": [2.77, 2.88, 2.9, 2.93, 2.93, 2.95]}, "guest's moment, μB": 0.0, "relaxation volume, Å³": 11.8, "atoms around the guest (x y z from it, Å)": "Al 1.51 1.48 1.44; Al 1.52 -1.48 1.44; Al -1.44 1.78 1.20; Al -1.44 -1.75 1.26; Al -1.42 -1.52 -1.57; Al -1.42 1.52 -1.58; Al 1.54 -1.47 -1.55; Al 1.54 1.47 -1.56; Ni -2.77 0.00 -0.06; Ni 2.88 0.00 -0.03; Ni -1.36 0.05 2.56; Ni 0.06 0.00 -2.93; Ni 0.13 -2.93 -0.10; Ni 0.14 2.94 -0.12"}, "path": {"about": "Energies here are r²SCAN's with the quicker settings, over form A, which is the lowest with the final ones. These hops can be repeated without end, and each round advances the guest by 2.03 Å along [1 0 -1] on average.", "forms": {"A": {"energy, eV": 0.0, "form": "The guest is on a site of Ni, 0.04 Å from its centre. Empty site: Ni (4.9 Å from the guest)."}, "B": {"energy, eV": 0.04, "form": "The guest is on a site of Ni, 0.02 Å from its centre. Empty site: Ni (4.0 Å from the guest)."}, "C": {"energy, eV": 0.09, "form": "The guest is on a site of Ni, 0.01 Å from its centre. Empty site: Ni (2.9 Å from the guest)."}}, "hops": [{"from": "B", "to": "C", "in which": "an atom of Ni moves 2.95 Å", "top, eV": 2.81}, {"from": "C", "to": "C", "in which": "the guest moves 2.88 Å", "top, eV": 2.08}, {"from": "C", "to": "B", "in which": "an atom of Ni moves 2.95 Å", "top, eV": 2.81}]}, "notes_on_the_results": {"doubts": ["A host atom's hop limits the path, and atoms can take wrong sites well under its top. Cycles with two host atoms on wrong sites weren't tried, so the barrier is an upper bound."]}, "run_times": ["r²SCAN relaxation of the perfect supercell, in our DFT code (108 atoms): 32 s on 16 vCPUs (AMD EPYC).", "r²SCAN single points at the full cutoff, on the fine mesh with a search for lower electronic states, and on the coarse mesh, in our DFT code, 8 runs (107 to 108 atoms): 1,017 to 3,228 s each on 16 vCPUs (AMD EPYC, Intel Xeon).", "single points in PBEsol, RPBE, optB86b-vdW, in our DFT code, 4 runs (107 to 108 atoms): 82 to 653 s each on 8 vCPUs (AMD EPYC).", "relaxations of a reference crystal or molecule in each functional, in our DFT code, 8 runs (1 to 4 atoms): 4 to 20 s each on 8 vCPUs (AMD EPYC).", "a search for forms and paths with the learned potential PET-OMat-S 1.0, which only proposes structures (107 atoms): 378 s on 8 vCPUs (AMD EPYC).", "a stretch of the search for the lowest path, which is many r²SCAN relaxations and elastic bands, in our DFT code (107 atoms): 812 s on 16 vCPUs (Intel Xeon).", "a search for single sites' forms with the learned potential PET-OMat-S 1.0, which only proposes structures, 2 runs (107 to 108 atoms): 34 to 409 s each on 4 vCPUs (AMD EPYC).", "r²SCAN relaxations of one site, in our DFT code, 2 runs (107 to 108 atoms): 25 to 45 s each on 8 vCPUs (AMD EPYC)."]}